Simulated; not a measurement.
{"series": "A molecule breaks one of a surface atom's bonds (the etchant: H₂O; the proton's relay: none; the surface: amorphous Si₃N₄ with 4.3 F and 4.3 NH per nm²; the site: 2; the atom's end groups: F; the atom's bonds to the solid: 3; the kind of bond: one to the solid)", "what_changes": "the bond", "about": "These values are gathered from the members' own records, and the series may have further members that aren't given here. A pair of members is compared in the methods that have both. The methods disagree on it if two put it in opposite orders, each by more than any stated margin, and it's otherwise too close to tell if one is within that margin. Signs are counted likewise. A percentage is null where the mean size is within the margin. Agreement between methods doesn't show that they're right.", "quantities": [{"quantity": "the barrier from the lowest earlier minimum on the surface to the saddle, in eV", "methods_and_checks": ["Plane-wave PAW DFT on slabs in VASP 6.6.1, with no zero-point terms. A learned potential proposed the structures, r²SCAN+rVV10 converged them, and any other method is a single point on those. Where 17 saddles from the same search were set against experiments, mostly for small molecules on silicon and metals, r²SCAN+rVV10's energy from the gas was off by 0.38 eV on average (70% of their mean size), and too low in 16. Against seven measured activation energies of eliminations from silanes, halodisilanes and germanes in the gas, r²SCAN+rVV10 with zero-point terms was off by 0.18 eV on average (8%), and missed our mark on the changes between like reactions (0.28 eV off, or about 100% of their mean size). On those molecules ωB97M-V (7%) and CCSD(T) (5%) met our marks. The highest step of one atom's removal didn't predict the measured activation energies of eight whole etches of Si and SiO₂, and missed our mark. Three of those, all by halogens or their atoms, had a stage for which no path to a stable product was found, and the other five were off by 0.8 eV on average (about 80%). These checks, and any counts of repeated searches, are from calculations in our DFT code, another code. The quickest 26 of 28 steps that were searched afresh in both codes had the same sort of outcome, though in one a search found only a part of the path. Their r²SCAN+rVV10 barriers and other energies differed by a mean 0.018 eV (under 2%), and by at most 0.05 eV but for two reaction energies (0.13 and 0.28 eV), whose searches probably found different products. The other 2 weren't compared. RPBE has no dispersion term, so can put a state that dispersion binds, as it does a large adsorbed molecule, far too high. The methods' agreement is therefore also counted without it."], "members": [{"member": "to *N (a back bond)", "note": "Its own record lists a doubt.", "r²SCAN+rVV10": 1.28, "HSE06-D3(BJ)": 1.38, "rev-vdW-DF2": 1.25, "RPBE": 1.44}, {"member": "to *NH (a back bond)", "note": "Its own record lists a doubt. The bond may stay as a dative one, so this is an addition across it.", "r²SCAN+rVV10": 1.91, "HSE06-D3(BJ)": 2.01, "rev-vdW-DF2": 1.87, "RPBE": 2.02}], "agreement": {"margin": 0.03, "all methods but RPBE": {"on_each_member's_sign": {"agree": 2, "disagree": 0}, "on_each_pair's_order": {"agree": 1, "disagree": 0}}, "all methods": {"on_each_member's_sign": {"agree": 2, "disagree": 0}, "on_each_pair's_order": {"agree": 1, "disagree": 0}}, "HSE06-D3(BJ) against r²SCAN+rVV10": {"on_each_member's_sign": {"agree": 2, "disagree": 0}, "on_each_pair's_order": {"agree": 1, "disagree": 0}, "mean_difference": 0.1, "mean_absolute_difference_as_percent_of_the_mean_size": 6.3, "mean_absolute_difference_in_changes_between_members_as_percent_of_their_mean_size": 0.0}, "rev-vdW-DF2 against r²SCAN+rVV10": {"on_each_member's_sign": {"agree": 2, "disagree": 0}, "on_each_pair's_order": {"agree": 1, "disagree": 0}, "mean_difference": -0.035, "mean_absolute_difference_as_percent_of_the_mean_size": 2.2, "mean_absolute_difference_in_changes_between_members_as_percent_of_their_mean_size": 1.6}, "RPBE against r²SCAN+rVV10": {"on_each_member's_sign": {"agree": 2, "disagree": 0}, "on_each_pair's_order": {"agree": 1, "disagree": 0}, "mean_difference": 0.135, "mean_absolute_difference_as_percent_of_the_mean_size": 8.5, "mean_absolute_difference_in_changes_between_members_as_percent_of_their_mean_size": 7.9}}}, {"quantity": "the largest rise on the whole way from the reactants to the products, any desorption included, in eV", "methods_and_checks": ["Plane-wave PAW DFT on slabs in VASP 6.6.1, with no zero-point terms. A learned potential proposed the structures, r²SCAN+rVV10 converged them, and any other method is a single point on those. Where 17 saddles from the same search were set against experiments, mostly for small molecules on silicon and metals, r²SCAN+rVV10's energy from the gas was off by 0.38 eV on average (70% of their mean size), and too low in 16. Against seven measured activation energies of eliminations from silanes, halodisilanes and germanes in the gas, r²SCAN+rVV10 with zero-point terms was off by 0.18 eV on average (8%), and missed our mark on the changes between like reactions (0.28 eV off, or about 100% of their mean size). On those molecules ωB97M-V (7%) and CCSD(T) (5%) met our marks. The highest step of one atom's removal didn't predict the measured activation energies of eight whole etches of Si and SiO₂, and missed our mark. Three of those, all by halogens or their atoms, had a stage for which no path to a stable product was found, and the other five were off by 0.8 eV on average (about 80%). These checks, and any counts of repeated searches, are from calculations in our DFT code, another code. The quickest 26 of 28 steps that were searched afresh in both codes had the same sort of outcome, though in one a search found only a part of the path. Their r²SCAN+rVV10 barriers and other energies differed by a mean 0.018 eV (under 2%), and by at most 0.05 eV but for two reaction energies (0.13 and 0.28 eV), whose searches probably found different products. The other 2 weren't compared. RPBE has no dispersion term, so can put a state that dispersion binds, as it does a large adsorbed molecule, far too high. The methods' agreement is therefore also counted without it."], "members": [{"member": "to *N (a back bond)", "note": "Its own record lists a doubt.", "r²SCAN+rVV10": 1.28, "HSE06-D3(BJ)": 1.38, "rev-vdW-DF2": 1.25, "RPBE": 1.44}, {"member": "to *NH (a back bond)", "note": "Its own record lists a doubt. The bond may stay as a dative one, so this is an addition across it.", "r²SCAN+rVV10": 1.91, "HSE06-D3(BJ)": 2.01, "rev-vdW-DF2": 1.87, "RPBE": 2.02}], "agreement": {"margin": 0.03, "all methods but RPBE": {"on_each_member's_sign": {"agree": 2, "disagree": 0}, "on_each_pair's_order": {"agree": 1, "disagree": 0}}, "all methods": {"on_each_member's_sign": {"agree": 2, "disagree": 0}, "on_each_pair's_order": {"agree": 1, "disagree": 0}}, "HSE06-D3(BJ) against r²SCAN+rVV10": {"on_each_member's_sign": {"agree": 2, "disagree": 0}, "on_each_pair's_order": {"agree": 1, "disagree": 0}, "mean_difference": 0.1, "mean_absolute_difference_as_percent_of_the_mean_size": 6.3, "mean_absolute_difference_in_changes_between_members_as_percent_of_their_mean_size": 0.0}, "rev-vdW-DF2 against r²SCAN+rVV10": {"on_each_member's_sign": {"agree": 2, "disagree": 0}, "on_each_pair's_order": {"agree": 1, "disagree": 0}, "mean_difference": -0.035, "mean_absolute_difference_as_percent_of_the_mean_size": 2.2, "mean_absolute_difference_in_changes_between_members_as_percent_of_their_mean_size": 1.6}, "RPBE against r²SCAN+rVV10": {"on_each_member's_sign": {"agree": 2, "disagree": 0}, "on_each_pair's_order": {"agree": 1, "disagree": 0}, "mean_difference": 0.135, "mean_absolute_difference_as_percent_of_the_mean_size": 8.5, "mean_absolute_difference_in_changes_between_members_as_percent_of_their_mean_size": 7.9}}}, {"quantity": "the saddle's energy from the gas, in eV", "methods_and_checks": ["Plane-wave PAW DFT on slabs in VASP 6.6.1, with no zero-point terms. A learned potential proposed the structures, r²SCAN+rVV10 converged them, and any other method is a single point on those. Where 17 saddles from the same search were set against experiments, mostly for small molecules on silicon and metals, r²SCAN+rVV10's energy from the gas was off by 0.38 eV on average (70% of their mean size), and too low in 16. Against seven measured activation energies of eliminations from silanes, halodisilanes and germanes in the gas, r²SCAN+rVV10 with zero-point terms was off by 0.18 eV on average (8%), and missed our mark on the changes between like reactions (0.28 eV off, or about 100% of their mean size). On those molecules ωB97M-V (7%) and CCSD(T) (5%) met our marks. The highest step of one atom's removal didn't predict the measured activation energies of eight whole etches of Si and SiO₂, and missed our mark. Three of those, all by halogens or their atoms, had a stage for which no path to a stable product was found, and the other five were off by 0.8 eV on average (about 80%). These checks, and any counts of repeated searches, are from calculations in our DFT code, another code. The quickest 26 of 28 steps that were searched afresh in both codes had the same sort of outcome, though in one a search found only a part of the path. Their r²SCAN+rVV10 barriers and other energies differed by a mean 0.018 eV (under 2%), and by at most 0.05 eV but for two reaction energies (0.13 and 0.28 eV), whose searches probably found different products. The other 2 weren't compared. RPBE has no dispersion term, so can put a state that dispersion binds, as it does a large adsorbed molecule, far too high. The methods' agreement is therefore also counted without it."], "members": [{"member": "to *N (a back bond)", "note": "Its own record lists a doubt.", "r²SCAN+rVV10": 0.64, "HSE06-D3(BJ)": 0.76, "rev-vdW-DF2": 0.68, "RPBE": 1.25}, {"member": "to *NH (a back bond)", "note": "Its own record lists a doubt. The bond may stay as a dative one, so this is an addition across it.", "r²SCAN+rVV10": 1.28, "HSE06-D3(BJ)": 1.4, "rev-vdW-DF2": 1.29, "RPBE": 1.83}], "agreement": {"margin": 0.03, "all methods but RPBE": {"on_each_member's_sign": {"agree": 2, "disagree": 0}, "on_each_pair's_order": {"agree": 1, "disagree": 0}}, "all methods": {"on_each_member's_sign": {"agree": 2, "disagree": 0}, "on_each_pair's_order": {"agree": 1, "disagree": 0}}, "HSE06-D3(BJ) against r²SCAN+rVV10": {"on_each_member's_sign": {"agree": 2, "disagree": 0}, "on_each_pair's_order": {"agree": 1, "disagree": 0}, "mean_difference": 0.12, "mean_absolute_difference_as_percent_of_the_mean_size": 12.5, "mean_absolute_difference_in_changes_between_members_as_percent_of_their_mean_size": 0.0}, "rev-vdW-DF2 against r²SCAN+rVV10": {"on_each_member's_sign": {"agree": 2, "disagree": 0}, "on_each_pair's_order": {"agree": 1, "disagree": 0}, "mean_difference": 0.025, "mean_absolute_difference_as_percent_of_the_mean_size": 2.6, "mean_absolute_difference_in_changes_between_members_as_percent_of_their_mean_size": 4.7}, "RPBE against r²SCAN+rVV10": {"on_each_member's_sign": {"agree": 2, "disagree": 0}, "on_each_pair's_order": {"agree": 1, "disagree": 0}, "mean_difference": 0.58, "mean_absolute_difference_as_percent_of_the_mean_size": 60.4, "mean_absolute_difference_in_changes_between_members_as_percent_of_their_mean_size": 9.4}}}, {"quantity": "the adsorption energy, in eV", "methods_and_checks": ["Plane-wave PAW DFT on slabs in VASP 6.6.1, with no zero-point terms. A learned potential proposed the structures, r²SCAN+rVV10 converged them, and any other method is a single point on those. Where 17 saddles from the same search were set against experiments, mostly for small molecules on silicon and metals, r²SCAN+rVV10's energy from the gas was off by 0.38 eV on average (70% of their mean size), and too low in 16. Against seven measured activation energies of eliminations from silanes, halodisilanes and germanes in the gas, r²SCAN+rVV10 with zero-point terms was off by 0.18 eV on average (8%), and missed our mark on the changes between like reactions (0.28 eV off, or about 100% of their mean size). On those molecules ωB97M-V (7%) and CCSD(T) (5%) met our marks. The highest step of one atom's removal didn't predict the measured activation energies of eight whole etches of Si and SiO₂, and missed our mark. Three of those, all by halogens or their atoms, had a stage for which no path to a stable product was found, and the other five were off by 0.8 eV on average (about 80%). These checks, and any counts of repeated searches, are from calculations in our DFT code, another code. The quickest 26 of 28 steps that were searched afresh in both codes had the same sort of outcome, though in one a search found only a part of the path. Their r²SCAN+rVV10 barriers and other energies differed by a mean 0.018 eV (under 2%), and by at most 0.05 eV but for two reaction energies (0.13 and 0.28 eV), whose searches probably found different products. The other 2 weren't compared. RPBE has no dispersion term, so can put a state that dispersion binds, as it does a large adsorbed molecule, far too high. The methods' agreement is therefore also counted without it."], "members": [{"member": "to *N (a back bond)", "note": "Its own record lists a doubt.", "r²SCAN+rVV10": -0.64, "HSE06-D3(BJ)": -0.61, "rev-vdW-DF2": -0.58, "RPBE": -0.19}, {"member": "to *NH (a back bond)", "note": "Its own record lists a doubt. The bond may stay as a dative one, so this is an addition across it.", "r²SCAN+rVV10": -0.64, "HSE06-D3(BJ)": -0.61, "rev-vdW-DF2": -0.58, "RPBE": -0.19}], "agreement": {"margin": 0.03, "all methods but RPBE": {"on_each_member's_sign": {"agree": 2, "disagree": 0}, "on_each_pair's_order": {"agree": 0, "disagree": 0, "too_close_to_tell": 1}}, "all methods": {"on_each_member's_sign": {"agree": 2, "disagree": 0}, "on_each_pair's_order": {"agree": 0, "disagree": 0, "too_close_to_tell": 1}}, "HSE06-D3(BJ) against r²SCAN+rVV10": {"on_each_member's_sign": {"agree": 2, "disagree": 0}, "on_each_pair's_order": {"agree": 0, "disagree": 0, "too_close_to_tell": 1}, "mean_difference": 0.03, "mean_absolute_difference_as_percent_of_the_mean_size": 4.7, "mean_absolute_difference_in_changes_between_members_as_percent_of_their_mean_size": null}, "rev-vdW-DF2 against r²SCAN+rVV10": {"on_each_member's_sign": {"agree": 2, "disagree": 0}, "on_each_pair's_order": {"agree": 0, "disagree": 0, "too_close_to_tell": 1}, "mean_difference": 0.06, "mean_absolute_difference_as_percent_of_the_mean_size": 9.4, "mean_absolute_difference_in_changes_between_members_as_percent_of_their_mean_size": null}, "RPBE against r²SCAN+rVV10": {"on_each_member's_sign": {"agree": 2, "disagree": 0}, "on_each_pair's_order": {"agree": 0, "disagree": 0, "too_close_to_tell": 1}, "mean_difference": 0.45, "mean_absolute_difference_as_percent_of_the_mean_size": 70.3, "mean_absolute_difference_in_changes_between_members_as_percent_of_their_mean_size": null}}}]}